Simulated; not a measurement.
{"formula": "NaSbI4", "space_group": "C2/m", "property": "effective masses", "method": {"name": "r²SCAN+rVV10 without spin–orbit coupling or phonons, as the bare bands' conductivity masses, averaged over each edge's carriers at 300 K", "program": "The DFT code and BoltzTraP2 26.3.1", "known_error": "In our tests against HSE06 with spin–orbit coupling, r²SCAN's mean masses were 8% off for the electrons of 12 semiconductors and 13% off for the holes of nine, which were mostly too light."}, "notes": ["The layers lie in the bc plane.", "A carrier's mass is the harmonic mean over directions.", "The distance to the next band is the least at one k-point, among the states within 0.1 eV of the edge.", "Spin–orbit coupling on its heavy atoms can change the masses markedly.", "Coordinates of k are in the reciprocal axes of the conventional cell.", "The remaining notes are on the crystal's structure and ground state.", "The gap of a halide in r²SCAN+rVV10 is typically 25 to 35% too narrow, by our tests.", "With spin–orbit coupling a gap in r²SCAN+rVV10 is usually too narrow, so it needn't be nearer the real one than the gap without."], "values": {"electron_mass_mₑ": 0.37, "electron_masses_by_direction_mₑ": {"along b": 0.18, "at 28° from [101]": 0.47, "at 13° from [10−1]": 2.3}, "electron_mass_within_layers_mₑ": 0.31, "electron_density_of_states_mass_mₑ": 0.52, "effective_density_of_conduction_states_at_300_K_per_cm3": 9.3e+18, "conduction_bottom_at": "zone-boundary point k = (1, 0, 0)", "distance_to_the_next_conduction_band_eV": 0.49, "hole_mass_mₑ": 1.5, "hole_masses_by_direction_mₑ": {"along b": 1.2, "at 16° from the normal to the bc plane": 1.6, "at 16° from c": 2.3}, "hole_mass_within_layers_mₑ": 1.5, "hole_density_of_states_mass_mₑ": 4.4, "effective_density_of_valence_states_at_300_K_per_cm3": 2.3e+20, "valence_top_at": "near k = (0.49, 0.25, −0.22)", "distance_to_the_next_valence_band_eV": 0.06}, "structure": {"cell": {"a": 15.806, "b": 4.348, "c": 7.729, "beta": 119.14}, "sites": [["Na", "2a", 0, 0, 0], ["Sb", "2d", 0, 0.5, 0.5], ["I", "4i", 0.1317, 0, 0.7854], ["I", "4i", 0.3751, 0, 0.6929]], "relaxed_in": "r²SCAN+rVV10", "starting_structure": "a calculated one from the Alexandria database"}, "ground_state": {"method": "r²SCAN+rVV10", "program": "dft", "energy_above_hull_meV_per_atom": 24, "magnetic_order": "none"}, "run_times": {"this_property": ["r²SCAN+rVV10 single point with band energies, 2 runs (6 atoms, 48 k-points): 6 s (bands at 1 k-point) and 19 s (bands at 72 k-points) on 4 vCPUs.", "r²SCAN+rVV10 single point with band energies, 4 runs (6 atoms, 48 k-points): from 8 s (bands at 284 k-points) to 11 s (bands at 320 k-points) on 16 vCPUs (AMD EPYC), summing to 36 s.", "BoltzTraP2, band interpolation and Boltzmann transport (6 atoms, 5 bands, 574 irreducible k-points): 7 s on 4 vCPUs (AMD EPYC).", "Together these used 12 vCPU-minutes."]}}